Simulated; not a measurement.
{"material": "amorphous Ga₀.₆Be₀.₄O₀.₇₉N₀.₃₄ on GaN", "family": "amorphous insulators on GaN and silicon carbide", "design": {"channel": "GaN", "host": "Ga", "guest": "Be", "share": 0.4, "nitrogen": 0.3}, "what": "one periodic stack of amorphous Ga₀.₆Be₀.₄O₀.₇₉N₀.₃₄ and GaN(0001), with two interfaces", "formula": "Be28Ga162H18N146O61", "method": "Quenched from the melt with the learned potential PET-MAD, and partly relaxed in r²SCAN with the channel's inner planes held. The barriers use this stack's line-up, HSE06 edges for the channel, and dielectric-dependent PBE0 edges for the vibrating glass. The channel is two mirrored halves, whose backs are capped with hydrogen and face each other across a gap.", "check_against_measurements": {"summary": "Barriers for holes were compared with 18 photoemission values from three groups, mostly of simple oxides on GaN. A change of insulator within one group's values was 0.63 eV off, against 1.03 eV for predicting no change, but among the metal oxides alone it was hardly better than predicting no change. Barriers for electrons failed the same check (1.6 eV off, no better than no change), and oxynitrides, the interface's own dipole and the other properties are unchecked.", "properties": {"barrier for holes": {"bar": "missed, with an error in a change of 0.63 eV, where 0.5 was allowed and predicting no change gives 1.03", "least_change_taken_as_resolved": "0.65 eV"}}, "failed": {"barrier for electrons": "an error in a change of 1.63 eV, against a bar of 0.50 and 1.60 for predicting no change"}}, "known_limit": "Against 12 measured cases on GaN and SiC, ten of this method's conduction edges were within about 0.8 eV, as often high as low. MgO's was about 3 eV too low, and that of an oxide of Al and Ti 1.5 eV too high. So a change in the barrier for electrons between insulators was no better than predicting none.", "caveats": ["By our own rule, a cell is partly crystallised if its cations' strongest Bragg peak is over half a perfect crystal's. Glassy ones have 0.15 to 0.4 of it, and some lie between.", "The hybrid's gaps of these glasses can miss those of real films by about 2 eV either way. Silica's is 9.9 eV against a measured 8.9 (Afanas'ev and Stesmans, 2000), and MgO's barriers on GaN are 2.3 eV for holes and 0.1 for electrons, against a measured 1.2 and 2.8 (Supardan and colleagues, 2019)."], "against_photoemission": "This very pair wasn't compared. In the check's Ga₂O₃ on GaN, the insulator's conduction edge over the channel's valence edge is 0.38 eV below one group's measured value, and the barrier for holes is within 0.1 eV of one group's measured value. Nitrogen moves the valence edge, and this design may miss by another amount.", "quench_ps": 14.7, "partly_crystallised": false, "strongest_bragg_peak_of_the_cations": 0.188, "barriers_ev": {"electrons": 0.869, "holes": 0.411}, "r2scan_gap_at_one_k_point_ev": 1.567, "largest_force_left_ev_angstrom": 0.1, "structure_from_learned_potential": {"lattice_angstrom": [[9.567, 5.524, 0.0], [-9.567, 5.524, 0.0], [0.0, 0.0, 47.392]], "sites_fractional": [["Ga", 0.0018, 0.4997, 0.5938], ["Ga", 0.1672, 0.8313, 0.5907], ["Ga", 0.9909, 0.9966, 0.5948], ["Ga", 0.156, 0.3293, 0.5895], ["Ga", 0.333, 0.6639, 0.5896], ["Ga", 0.3356, 0.1736, 0.5909], ["Ga", 0.4947, 0.4981, 0.5894], ["Ga", 0.6591, 0.8286, 0.5896], ["Ga", 0.4973, 0.0026, 0.5933], ["Ga", 0.6696, 0.3321, 0.591], ["Ga", 0.8223, 0.6604, 0.5938], ["Ga", 0.8261, 0.1681, 0.5925], ["N", 0.1645, 0.6637, 0.5783], ["N", 0.3313, 0.003, 0.5786], ["N", 0.1599, 0.1607, 0.5792], ["N", 0.3263, 0.4939, 0.5769], ["N", 0.4954, 0.8365, 0.578], ["N", 0.5037, 0.3363, 0.5776], ["N", 0.6614, 0.6643, 0.5772], ["N", 0.8293, 0.9997, 0.5793], ["N", 0.6611, 0.1635, 0.5775], ["N", 0.8366, 0.5012, 0.5795], ["N", 0.995, 0.8304, 0.5814], ["N", 0.9921, 0.3324, 0.5779], ["Ga", 0.1656, 0.6655, 0.537], ["Ga", 0.334, 0.0006, 0.5373], ["Ga", 0.1653, 0.165, 0.5374], ["Ga", 0.3325, 0.4991, 0.5362], ["Ga", 0.4996, 0.8347, 0.5369], ["Ga", 0.5009, 0.3337, 0.5366], ["Ga", 0.6666, 0.6663, 0.5365], ["Ga", 0.8336, 0.0007, 0.5376], ["Ga", 0.6659, 0.1658, 0.5369], ["Ga", 0.8344, 0.5004, 0.5378], ["Ga", 0.9987, 0.8331, 0.5383], ["Ga", 0.9983, 0.3335, 0.537], ["N", 0.0, 0.5, 0.5237], ["N", 0.1667, 0.8333, 0.5237], ["N", 0.0, 0.0, 0.5237], ["N", 0.1667, 0.3333, 0.5237], ["N", 0.3333, 0.6667, 0.5237], ["N", 0.3333, 0.1667, 0.5237], ["N", 0.5, 0.5, 0.5237], ["N", 0.6667, 0.8333, 0.5237], ["N", 0.5, 0.0, 0.5237], ["N", 0.6667, 0.3333, 0.5237], ["N", 0.8333, 0.6667, 0.5237], ["N", 0.8333, 0.1667, 0.5237], ["Ga", 0.0, 0.5, 0.4824], ["Ga", 0.1667, 0.8333, 0.4824], ["Ga", 0.0, 0.0, 0.4824], ["Ga", 0.1667, 0.3333, 0.4824], ["Ga", 0.3333, 0.6667, 0.4824], ["Ga", 0.3333, 0.1667, 0.4824], ["Ga", 0.5, 0.5, 0.4824], ["Ga", 0.6667, 0.8333, 0.4824], ["Ga", 0.5, 0.0, 0.4824], ["Ga", 0.6667, 0.3333, 0.4824], ["Ga", 0.8333, 0.6667, 0.4824], ["Ga", 0.8333, 0.1667, 0.4824], ["N", 0.1667, 0.6667, 0.4689], ["N", 0.3333, 1.0, 0.4689], ["N", 0.1667, 0.1667, 0.4689], ["N", 0.3333, 0.5, 0.4689], ["N", 0.5, 0.8333, 0.4689], ["N", 0.5, 0.3333, 0.4689], ["N", 0.6667, 0.6667, 0.4689], ["N", 0.8333, 1.0, 0.4689], ["N", 0.6667, 0.1667, 0.4689], ["N", 0.8333, 0.5, 0.4689], ["N", 0.0, 0.8333, 0.4689], ["N", 1.0, 0.3333, 0.4689], ["Ga", 0.1667, 0.6667, 0.4276], ["Ga", 0.3333, 1.0, 0.4276], ["Ga", 0.1667, 0.1667, 0.4276], ["Ga", 0.3333, 0.5, 0.4276], ["Ga", 0.5, 0.8333, 0.4276], ["Ga", 0.5, 0.3333, 0.4276], ["Ga", 0.6667, 0.6667, 0.4276], ["Ga", 0.8333, 1.0, 0.4276], ["Ga", 0.6667, 0.1667, 0.4276], ["Ga", 0.8333, 0.5, 0.4276], ["Ga", 0.0, 0.8333, 0.4276], ["Ga", 1.0, 0.3333, 0.4276], ["N", 0.0, 0.5, 0.4141], ["N", 0.1667, 0.8333, 0.4141], ["N", 0.0, 0.0, 0.4141], ["N", 0.1667, 0.3333, 0.4141], ["N", 0.3333, 0.6667, 0.4141], ["N", 0.3333, 0.1667, 0.4141], ["N", 0.5, 0.5, 0.4141], ["N", 0.6667, 0.8333, 0.4141], ["N", 0.5, 0.0, 0.4141], ["N", 0.6667, 0.3333, 0.4141], ["N", 0.8333, 0.6667, 0.4141], ["N", 0.8333, 0.1667, 0.4141], ["Ga", 0.0, 0.5, 0.3728], ["Ga", 0.1667, 0.8333, 0.3728], ["Ga", 0.0, 0.0, 0.3728], ["Ga", 0.1667, 0.3333, 0.3728], ["Ga", 0.3333, 0.6667, 0.3728], ["Ga", 0.3333, 0.1667, 0.3728], ["Ga", 0.5, 0.5, 0.3728], ["Ga", 0.6667, 0.8333, 0.3728], ["Ga", 0.5, 0.0, 0.3728], ["Ga", 0.6667, 0.3333, 0.3728], ["Ga", 0.8333, 0.6667, 0.3728], ["Ga", 0.8333, 0.1667, 0.3728], ["N", 0.1667, 0.6667, 0.3593], ["N", 0.3333, 1.0, 0.3593], ["N", 0.1667, 0.1667, 0.3593], ["N", 0.3333, 0.5, 0.3593], ["N", 0.5, 0.8333, 0.3593], ["N", 0.5, 0.3333, 0.3593], ["N", 0.6667, 0.6667, 0.3593], ["N", 0.8333, 1.0, 0.3593], ["N", 0.6667, 0.1667, 0.3593], ["N", 0.8333, 0.5, 0.3593], ["N", 0.0, 0.8333, 0.3593], ["N", 1.0, 0.3333, 0.3593], ["H", 0.3333, 1.0, 0.3378], ["H", 0.1667, 0.1667, 0.3378], ["H", 0.3333, 0.5, 0.3378], ["H", 0.5, 0.8333, 0.3378], ["H", 0.6667, 0.6667, 0.3378], ["H", 0.6667, 0.1667, 0.3378], ["H", 0.8333, 0.5, 0.3378], ["H", 0.0, 0.8333, 0.3378], ["H", 1.0, 0.3333, 0.3378], ["Ga", 0.0037, 0.5021, 0.0028], ["Ga", 0.168, 0.8361, 0.0002], ["Ga", 0.9995, 0.0034, 0.9976], ["Ga", 0.1702, 0.332, 0.9995], ["Ga", 0.335, 0.6615, 0.0018], ["Ga", 0.3424, 0.1662, 0.9982], ["Ga", 0.5045, 0.4999, 0.0008], ["Ga", 0.6691, 0.8333, 0.002], ["Ga", 0.4963, 0.9954, 0.9996], ["Ga", 0.673, 0.3337, 0.9975], ["Ga", 0.836, 0.6678, 0.0017], ["Ga", 0.8304, 0.1627, 0.0015], ["N", 0.1717, 0.6706, 0.0139], ["N", 0.3345, 0.9999, 0.014], ["N", 0.1716, 0.1645, 0.0117], ["N", 0.3355, 0.4957, 0.0146], ["N", 0.5017, 0.8319, 0.0138], ["N", 0.5058, 0.3336, 0.0124], ["N", 0.6695, 0.6668, 0.0142], ["N", 0.8355, 0.9987, 0.0145], ["N", 0.663, 0.1641, 0.013], ["N", 0.8348, 0.5005, 0.0139], ["N", 0.0004, 0.8365, 0.0131], ["N", 0.0007, 0.3309, 0.0134], ["Ga", 0.1679, 0.6682, 0.0552], ["Ga", 0.3337, 0.0004, 0.0548], ["Ga", 0.1676, 0.1659, 0.0537], ["Ga", 0.3335, 0.499, 0.0553], ["Ga", 0.5003, 0.8338, 0.055], ["Ga", 0.5007, 0.3328, 0.0541], ["Ga", 0.6668, 0.6665, 0.0553], ["Ga", 0.8344, 0.9999, 0.0552], ["Ga", 0.6656, 0.1665, 0.0544], ["Ga", 0.8325, 0.4994, 0.0551], ["Ga", 0.0004, 0.8346, 0.0545], ["Ga", 0.0005, 0.3326, 0.0549], ["N", 0.0, 0.5, 0.0683], ["N", 0.1667, 0.8333, 0.0683], ["N", 0.0, 0.0, 0.0683], ["N", 0.1667, 0.3333, 0.0683], ["N", 0.3333, 0.6667, 0.0683], ["N", 0.3333, 0.1667, 0.0683], ["N", 0.5, 0.5, 0.0683], ["N", 0.6667, 0.8333, 0.0683], ["N", 0.5, 0.0, 0.0683], ["N", 0.6667, 0.3333, 0.0683], ["N", 0.8333, 0.6667, 0.0683], ["N", 0.8333, 0.1667, 0.0683], ["Ga", 0.0, 0.5, 0.1096], ["Ga", 0.1667, 0.8333, 0.1096], ["Ga", 0.0, 0.0, 0.1096], ["Ga", 0.1667, 0.3333, 0.1096], ["Ga", 0.3333, 0.6667, 0.1096], ["Ga", 0.3333, 0.1667, 0.1096], ["Ga", 0.5, 0.5, 0.1096], ["Ga", 0.6667, 0.8333, 0.1096], ["Ga", 0.5, 0.0, 0.1096], ["Ga", 0.6667, 0.3333, 0.1096], ["Ga", 0.8333, 0.6667, 0.1096], ["Ga", 0.8333, 0.1667, 0.1096], ["N", 0.1667, 0.6667, 0.1231], ["N", 0.3333, 1.0, 0.1231], ["N", 0.1667, 0.1667, 0.1231], ["N", 0.3333, 0.5, 0.1231], ["N", 0.5, 0.8333, 0.1231], ["N", 0.5, 0.3333, 0.1231], ["N", 0.6667, 0.6667, 0.1231], ["N", 0.8333, 1.0, 0.1231], ["N", 0.6667, 0.1667, 0.1231], ["N", 0.8333, 0.5, 0.1231], ["N", 0.0, 0.8333, 0.1231], ["N", 1.0, 0.3333, 0.1231], ["Ga", 0.1667, 0.6667, 0.1644], ["Ga", 0.3333, 1.0, 0.1644], ["Ga", 0.1667, 0.1667, 0.1644], ["Ga", 0.3333, 0.5, 0.1644], ["Ga", 0.5, 0.8333, 0.1644], ["Ga", 0.5, 0.3333, 0.1644], ["Ga", 0.6667, 0.6667, 0.1644], ["Ga", 0.8333, 1.0, 0.1644], ["Ga", 0.6667, 0.1667, 0.1644], ["Ga", 0.8333, 0.5, 0.1644], ["Ga", 0.0, 0.8333, 0.1644], ["Ga", 1.0, 0.3333, 0.1644], ["N", 0.0, 0.5, 0.1779], ["N", 0.1667, 0.8333, 0.1779], ["N", 0.0, 0.0, 0.1779], ["N", 0.1667, 0.3333, 0.1779], ["N", 0.3333, 0.6667, 0.1779], ["N", 0.3333, 0.1667, 0.1779], ["N", 0.5, 0.5, 0.1779], ["N", 0.6667, 0.8333, 0.1779], ["N", 0.5, 0.0, 0.1779], ["N", 0.6667, 0.3333, 0.1779], ["N", 0.8333, 0.6667, 0.1779], ["N", 0.8333, 0.1667, 0.1779], ["Ga", 0.0, 0.5, 0.2192], ["Ga", 0.1667, 0.8333, 0.2192], ["Ga", 0.0, 0.0, 0.2192], ["Ga", 0.1667, 0.3333, 0.2192], ["Ga", 0.3333, 0.6667, 0.2192], ["Ga", 0.3333, 0.1667, 0.2192], ["Ga", 0.5, 0.5, 0.2192], ["Ga", 0.6667, 0.8333, 0.2192], ["Ga", 0.5, 0.0, 0.2192], ["Ga", 0.6667, 0.3333, 0.2192], ["Ga", 0.8333, 0.6667, 0.2192], ["Ga", 0.8333, 0.1667, 0.2192], ["N", 0.1667, 0.6667, 0.2327], ["N", 0.3333, 1.0, 0.2327], ["N", 0.1667, 0.1667, 0.2327], ["N", 0.3333, 0.5, 0.2327], ["N", 0.5, 0.8333, 0.2327], ["N", 0.5, 0.3333, 0.2327], ["N", 0.6667, 0.6667, 0.2327], ["N", 0.8333, 1.0, 0.2327], ["N", 0.6667, 0.1667, 0.2327], ["N", 0.8333, 0.5, 0.2327], ["N", 0.0, 0.8333, 0.2327], ["N", 1.0, 0.3333, 0.2327], ["H", 0.3333, 1.0, 0.2542], ["H", 0.1667, 0.1667, 0.2542], ["H", 0.3333, 0.5, 0.2542], ["H", 0.5, 0.8333, 0.2542], ["H", 0.6667, 0.6667, 0.2542], ["H", 0.6667, 0.1667, 0.2542], ["H", 0.8333, 0.5, 0.2542], ["H", 0.0, 0.8333, 0.2542], ["H", 1.0, 0.3333, 0.2542], ["O", 0.931, 0.5541, 0.9094], ["Ga", 0.8373, 0.5106, 0.7491], ["O", 0.6402, 0.839, 0.789], ["Be", 0.5886, 0.1615, 0.8822], ["Ga", 0.1869, 0.6067, 0.8597], ["O", 0.8234, 0.7848, 0.8222], ["O", 0.1017, 0.7094, 0.6789], ["Be", 0.364, 0.5019, 0.9507], ["Be", 0.3787, 0.9033, 0.7368], ["Ga", 0.2793, 0.9466, 0.8788], ["N", 0.6783, 0.5902, 0.8606], ["Be", 0.6332, 0.0655, 0.6985], ["Ga", 0.855, 0.5127, 0.9453], ["O", 0.3315, 0.7247, 0.6789], ["Be", 0.315, 0.9835, 0.9466], ["Ga", 0.941, 0.6526, 0.7003], ["O", 0.5368, 0.6547, 0.6725], ["O", 0.7599, 0.6075, 0.6296], ["N", 0.279, 0.3335, 0.6828], ["N", 0.9731, 0.0377, 0.7013], ["N", 0.9731, 0.2831, 0.69], ["Ga", 0.2636, 0.2251, 0.8721], ["Be", 0.6506, 0.1751, 0.6457], ["Be", 0.5441, 0.4568, 0.7611], ["Be", 0.3329, 0.5966, 0.9029], ["N", 0.7032, 0.3417, 0.9574], ["O", 0.8516, 0.8982, 0.8755], ["Be", 0.8139, 0.1697, 0.7581], ["Ga", 0.3525, 0.2897, 0.8109], ["Be", 0.9028, 0.3415, 0.7865], ["N", 0.1416, 0.864, 0.7996], ["Ga", 0.1175, 0.2439, 0.7041], ["O", 0.6604, 0.6573, 0.9183], ["N", 0.132, 0.1644, 0.9004], ["N", 0.9295, 0.7286, 0.7365], ["Be", 0.1905, 0.8678, 0.6899], ["O", 0.1884, 0.9817, 0.672], ["N", 0.8629, 0.463, 0.7096], ["O", 0.7692, 0.0895, 0.7294], ["Ga", 0.7057, 0.6386, 0.6632], ["O", 0.6288, 0.6163, 0.7705], ["O", 0.7405, 0.2401, 0.773], ["O", 0.336, 0.5865, 0.8689], ["O", 0.6634, 0.313, 0.6302], ["O", 0.5231, 0.5279, 0.9615], ["Ga", 0.7943, 0.7157, 0.8908], ["Ga", 0.9774, 0.3125, 0.65], ["N", 0.6142, 0.817, 0.8541], ["Be", 0.0058, 0.461, 0.9008], ["O", 0.4798, 0.2212, 0.8039], ["Be", 0.5928, 0.662, 0.7424], ["Ga", 0.2076, 0.6725, 0.6471], ["O", 0.741, 0.0047, 0.9179], ["N", 0.5984, 0.4509, 0.68], ["Be", 0.856, 0.1014, 0.6996], ["Ga", 0.9799, 0.1966, 0.8142], ["O", 0.3523, 0.6392, 0.9632], ["Be", 0.8004, 0.9822, 0.9483], ["Ga", 0.05, 0.6541, 0.8067], ["N", 0.9567, 0.2235, 0.775], ["Ga", 0.5627, 0.2164, 0.7678], ["O", 0.1728, 0.5517, 0.9117], ["O", 0.3038, 0.7731, 0.7621], ["O", 0.4496, 0.9478, 0.9614], ["Ga", 0.0418, 0.8447, 0.7661], ["Be", 0.2973, 0.5817, 0.8027], ["N", 0.6661, 0.2861, 0.8572], ["O", 0.0435, 0.5023, 0.6337], ["O", 0.3481, 0.6501, 0.6282], ["N", 0.4056, 0.364, 0.8496], ["O", 0.219, 0.8339, 0.6286], ["O", 0.4605, 0.7749, 0.9099], ["Ga", 0.1028, 0.4455, 0.9436], ["Ga", 0.8555, 0.4017, 0.8465], ["O", 0.8349, 0.674, 0.9605], ["O", 0.1227, 0.2999, 0.6284], ["Ga", 0.5334, 0.1363, 0.8316], ["Be", 0.9894, 0.4247, 0.706], ["O", 0.1622, 0.7489, 0.8753], ["O", 0.463, 0.4839, 0.6292], ["Be", 0.6564, 0.9317, 0.7308], ["N", 0.1498, 0.1573, 0.8076], ["Ga", 0.766, 0.1932, 0.9332], ["Ga", 0.1125, 0.1809, 0.9382], ["Ga", 0.5336, 0.2555, 0.9358], ["O", 0.6217, 0.1861, 0.6839], ["N", 0.9841, 0.8093, 0.9057], ["N", 0.9747, 0.004, 0.9562], ["Be", 0.666, 0.6725, 0.9511], ["Be", 0.2168, 0.7003, 0.7023], ["Ga", 0.2739, 0.3069, 0.6454], ["Ga", 0.5796, 0.3961, 0.8678], ["O", 0.8931, 0.5796, 0.8309], ["N", 0.6298, 0.3852, 0.7452], ["N", 0.1874, 0.0289, 0.8565], ["Be", 0.1482, 0.0111, 0.8226], ["N", 0.804, 0.1694, 0.6327], ["O", 0.4014, 0.3795, 0.7767], ["O", 0.5271, 0.3717, 0.9075], ["Ga", 0.446, 0.471, 0.6953], ["Ga", 0.8825, 0.8794, 0.7271], ["Be", 0.5697, 0.677, 0.7916], ["Ga", 0.3349, 0.9151, 0.7877], ["Ga", 0.5634, 0.875, 0.8219], ["Ga", 0.085, 0.1627, 0.7681], ["O", 0.3828, 0.504, 0.918], ["Be", 0.7895, 0.8834, 0.8455], ["O", 0.9409, 0.325, 0.9212], ["O", 0.4552, 0.5324, 0.7317], ["N", 0.6943, 0.9774, 0.6802], ["Ga", 0.1593, 0.585, 0.7564], ["O", 0.9147, 0.3232, 0.8198], ["O", 0.517, 0.9175, 0.7194], ["Ga", 0.6288, 0.8796, 0.8914], ["N", 0.1915, 0.3517, 0.9593], ["N", 0.9799, 0.5244, 0.7749], ["Ga", 0.666, 0.3539, 0.7038], ["N", 0.3556, 0.1998, 0.6315], ["O", 0.0126, 0.523, 0.9641], ["O", 0.8004, 0.1134, 0.964], ["O", 0.635, 0.8061, 0.6285], ["N", 0.4877, 0.977, 0.8111], ["Ga", 0.0406, 0.9815, 0.8855], ["Ga", 0.0045, 0.9539, 0.6697], ["O", 0.6849, 0.8076, 0.7292], ["O", 0.1635, 0.8705, 0.9619], ["O", 0.3784, 0.1511, 0.9595], ["N", 0.96, 0.9611, 0.7641], ["O", 0.1984, 0.6252, 0.82], ["Ga", 0.4809, 0.8108, 0.9474], ["Ga", 0.54, 0.3615, 0.6441], ["Ga", 0.8301, 0.905, 0.7939], ["O", 0.0117, 0.4555, 0.868], ["Ga", 0.4976, 0.6025, 0.852], ["Be", 0.7975, 0.6468, 0.835], ["O", 0.4638, 0.0427, 0.8669], ["Be", 0.4862, 0.651, 0.6392], ["O", 0.4479, 0.6211, 0.8137], ["O", 0.2558, 0.8523, 0.7156], ["O", 0.8711, 0.7611, 0.6814], ["O", 0.9395, 0.9788, 0.635], ["Ga", 0.7636, 0.9856, 0.6443], ["Be", 0.039, 0.7024, 0.8976], ["Be", 0.5207, 0.5056, 0.9187], ["O", 0.4186, 0.0418, 0.7563], ["O", 0.8423, 0.0206, 0.825], ["O", 0.1972, 0.2814, 0.7401], ["O", 0.5001, 0.0367, 0.6334], ["Be", 0.3154, 0.4236, 0.756], ["O", 0.2559, 0.5088, 0.7737], ["O", 0.6651, 0.822, 0.9612], ["Ga", 0.5212, 0.812, 0.6857], ["Ga", 0.0029, 0.8526, 0.9446], ["Ga", 0.325, 0.0203, 0.6432], ["O", 0.1353, 0.5522, 0.7181], ["O", 0.3008, 0.9953, 0.9151], ["O", 0.6114, 0.1673, 0.9135]]}, "structure_after_r2scan": {"lattice_angstrom": [[9.567, 5.524, 0.0], [-9.567, 5.524, 0.0], [0.0, 0.0, 47.392]], "sites_fractional": [["Ga", 0.0031, 0.5007, 0.5941], ["Ga", 0.1679, 0.832, 0.5911], ["Ga", 0.9916, 0.9975, 0.595], ["Ga", 0.1569, 0.3299, 0.59], ["Ga", 0.3338, 0.6649, 0.5901], ["Ga", 0.3365, 0.1748, 0.5913], ["Ga", 0.4956, 0.4994, 0.5898], ["Ga", 0.6601, 0.8298, 0.5899], ["Ga", 0.4979, 0.0032, 0.5937], ["Ga", 0.6701, 0.3324, 0.5913], ["Ga", 0.8216, 0.6597, 0.5939], ["Ga", 0.827, 0.1692, 0.5927], ["N", 0.1655, 0.6648, 0.5783], ["N", 0.3322, 0.004, 0.5787], ["N", 0.161, 0.1617, 0.5793], ["N", 0.3268, 0.4947, 0.577], ["N", 0.4962, 0.8374, 0.5781], ["N", 0.5046, 0.3375, 0.5777], ["N", 0.6618, 0.6654, 0.5771], ["N", 0.8302, 0.0007, 0.5793], ["N", 0.6614, 0.164, 0.5776], ["N", 0.8372, 0.5012, 0.5796], ["N", 0.995, 0.8305, 0.5815], ["N", 0.9934, 0.3334, 0.578], ["Ga", 0.1657, 0.6655, 0.5372], ["Ga", 0.3342, 0.0008, 0.5375], ["Ga", 0.1654, 0.1651, 0.5376], ["Ga", 0.3325, 0.4992, 0.5364], ["Ga", 0.4997, 0.8349, 0.5371], ["Ga", 0.5012, 0.3339, 0.5368], ["Ga", 0.6665, 0.6664, 0.5366], ["Ga", 0.8336, 0.0008, 0.5378], ["Ga", 0.6658, 0.1658, 0.5371], ["Ga", 0.8346, 0.5004, 0.538], ["Ga", 0.9987, 0.8331, 0.5385], ["Ga", 0.9984, 0.3337, 0.5372], ["N", 0.0, 0.5, 0.5237], ["N", 0.1667, 0.8333, 0.5237], ["N", 0.0, 0.0, 0.5237], ["N", 0.1667, 0.3333, 0.5237], ["N", 0.3333, 0.6667, 0.5237], ["N", 0.3333, 0.1667, 0.5237], ["N", 0.5, 0.5, 0.5237], ["N", 0.6667, 0.8333, 0.5237], ["N", 0.5, 0.0, 0.5237], ["N", 0.6667, 0.3333, 0.5237], ["N", 0.8333, 0.6667, 0.5237], ["N", 0.8333, 0.1667, 0.5237], ["Ga", 0.0, 0.5, 0.4824], ["Ga", 0.1667, 0.8333, 0.4824], ["Ga", 0.0, 0.0, 0.4824], ["Ga", 0.1667, 0.3333, 0.4824], ["Ga", 0.3333, 0.6667, 0.4824], ["Ga", 0.3333, 0.1667, 0.4824], ["Ga", 0.5, 0.5, 0.4824], ["Ga", 0.6667, 0.8333, 0.4824], ["Ga", 0.5, 0.0, 0.4824], ["Ga", 0.6667, 0.3333, 0.4824], ["Ga", 0.8333, 0.6667, 0.4824], ["Ga", 0.8333, 0.1667, 0.4824], ["N", 0.1667, 0.6667, 0.4689], ["N", 0.3333, 1.0, 0.4689], ["N", 0.1667, 0.1667, 0.4689], ["N", 0.3333, 0.5, 0.4689], ["N", 0.5, 0.8333, 0.4689], ["N", 0.5, 0.3333, 0.4689], ["N", 0.6667, 0.6667, 0.4689], ["N", 0.8333, 1.0, 0.4689], ["N", 0.6667, 0.1667, 0.4689], ["N", 0.8333, 0.5, 0.4689], ["N", 0.0, 0.8333, 0.4689], ["N", 1.0, 0.3333, 0.4689], ["Ga", 0.1667, 0.6667, 0.4276], ["Ga", 0.3333, 1.0, 0.4276], ["Ga", 0.1667, 0.1667, 0.4276], ["Ga", 0.3333, 0.5, 0.4276], ["Ga", 0.5, 0.8333, 0.4276], ["Ga", 0.5, 0.3333, 0.4276], ["Ga", 0.6667, 0.6667, 0.4276], ["Ga", 0.8333, 1.0, 0.4276], ["Ga", 0.6667, 0.1667, 0.4276], ["Ga", 0.8333, 0.5, 0.4276], ["Ga", 0.0, 0.8333, 0.4276], ["Ga", 1.0, 0.3333, 0.4276], ["N", 0.0, 0.5, 0.4141], ["N", 0.1667, 0.8333, 0.4141], ["N", 0.0, 0.0, 0.4141], ["N", 0.1667, 0.3333, 0.4141], ["N", 0.3333, 0.6667, 0.4141], ["N", 0.3333, 0.1667, 0.4141], ["N", 0.5, 0.5, 0.4141], ["N", 0.6667, 0.8333, 0.4141], ["N", 0.5, 0.0, 0.4141], ["N", 0.6667, 0.3333, 0.4141], ["N", 0.8333, 0.6667, 0.4141], ["N", 0.8333, 0.1667, 0.4141], ["Ga", 0.0, 0.5, 0.3728], ["Ga", 0.1667, 0.8333, 0.3728], ["Ga", 0.0, 0.0, 0.3728], ["Ga", 0.1667, 0.3333, 0.3728], ["Ga", 0.3333, 0.6667, 0.3728], ["Ga", 0.3333, 0.1667, 0.3728], ["Ga", 0.5, 0.5, 0.3728], ["Ga", 0.6667, 0.8333, 0.3728], ["Ga", 0.5, 0.0, 0.3728], ["Ga", 0.6667, 0.3333, 0.3728], ["Ga", 0.8333, 0.6667, 0.3728], ["Ga", 0.8333, 0.1667, 0.3728], ["N", 0.1667, 0.6667, 0.3593], ["N", 0.3333, 1.0, 0.3593], ["N", 0.1667, 0.1667, 0.3593], ["N", 0.3333, 0.5, 0.3593], ["N", 0.5, 0.8333, 0.3593], ["N", 0.5, 0.3333, 0.3593], ["N", 0.6667, 0.6667, 0.3593], ["N", 0.8333, 1.0, 0.3593], ["N", 0.6667, 0.1667, 0.3593], ["N", 0.8333, 0.5, 0.3593], ["N", 0.0, 0.8333, 0.3593], ["N", 1.0, 0.3333, 0.3593], ["H", 0.3333, 1.0, 0.3378], ["H", 0.1667, 0.1667, 0.3378], ["H", 0.3333, 0.5, 0.3378], ["H", 0.5, 0.8333, 0.3378], ["H", 0.6667, 0.6667, 0.3378], ["H", 0.6667, 0.1667, 0.3378], ["H", 0.8333, 0.5, 0.3378], ["H", 0.0, 0.8333, 0.3378], ["H", 1.0, 0.3333, 0.3378], ["Ga", 0.0046, 0.503, 0.0026], ["Ga", 0.1695, 0.8377, 1.0], ["Ga", 0.0008, 0.0045, 0.9974], ["Ga", 0.1716, 0.3334, 0.9993], ["Ga", 0.3361, 0.6629, 0.0015], ["Ga", 0.3442, 0.1675, 0.9981], ["Ga", 0.5055, 0.5016, 0.0012], ["Ga", 0.6707, 0.8345, 0.0018], ["Ga", 0.4974, 0.9966, 0.9994], ["Ga", 0.674, 0.3355, 0.9972], ["Ga", 0.8385, 0.6689, 0.0015], ["Ga", 0.8313, 0.164, 0.0013], ["N", 0.1729, 0.6718, 0.0138], ["N", 0.3358, 0.0009, 0.014], ["N", 0.173, 0.1658, 0.0117], ["N", 0.3365, 0.4974, 0.0148], ["N", 0.5031, 0.8328, 0.0137], ["N", 0.5069, 0.335, 0.0126], ["N", 0.6719, 0.6686, 0.0143], ["N", 0.8367, 0.0001, 0.0144], ["N", 0.6641, 0.1654, 0.013], ["N", 0.8362, 0.5015, 0.014], ["N", 0.0022, 0.838, 0.0132], ["N", 0.0019, 0.3319, 0.0133], ["Ga", 0.168, 0.6683, 0.055], ["Ga", 0.3338, 0.0005, 0.0546], ["Ga", 0.1677, 0.166, 0.0536], ["Ga", 0.3334, 0.4991, 0.0552], ["Ga", 0.5004, 0.8339, 0.0549], ["Ga", 0.5008, 0.3328, 0.054], ["Ga", 0.6672, 0.6668, 0.0552], ["Ga", 0.8345, 1.0, 0.055], ["Ga", 0.6656, 0.1667, 0.0542], ["Ga", 0.8325, 0.4995, 0.0549], ["Ga", 0.0004, 0.8347, 0.0544], ["Ga", 0.0005, 0.3326, 0.0547], ["N", 0.0, 0.5, 0.0683], ["N", 0.1667, 0.8333, 0.0683], ["N", 0.0, 0.0, 0.0683], ["N", 0.1667, 0.3333, 0.0683], ["N", 0.3333, 0.6667, 0.0683], ["N", 0.3333, 0.1667, 0.0683], ["N", 0.5, 0.5, 0.0683], ["N", 0.6667, 0.8333, 0.0683], ["N", 0.5, 0.0, 0.0683], ["N", 0.6667, 0.3333, 0.0683], ["N", 0.8333, 0.6667, 0.0683], ["N", 0.8333, 0.1667, 0.0683], ["Ga", 0.0, 0.5, 0.1096], ["Ga", 0.1667, 0.8333, 0.1096], ["Ga", 0.0, 0.0, 0.1096], ["Ga", 0.1667, 0.3333, 0.1096], ["Ga", 0.3333, 0.6667, 0.1096], ["Ga", 0.3333, 0.1667, 0.1096], ["Ga", 0.5, 0.5, 0.1096], ["Ga", 0.6667, 0.8333, 0.1096], ["Ga", 0.5, 0.0, 0.1096], ["Ga", 0.6667, 0.3333, 0.1096], ["Ga", 0.8333, 0.6667, 0.1096], ["Ga", 0.8333, 0.1667, 0.1096], ["N", 0.1667, 0.6667, 0.1231], ["N", 0.3333, 1.0, 0.1231], ["N", 0.1667, 0.1667, 0.1231], ["N", 0.3333, 0.5, 0.1231], ["N", 0.5, 0.8333, 0.1231], ["N", 0.5, 0.3333, 0.1231], ["N", 0.6667, 0.6667, 0.1231], ["N", 0.8333, 1.0, 0.1231], ["N", 0.6667, 0.1667, 0.1231], ["N", 0.8333, 0.5, 0.1231], ["N", 0.0, 0.8333, 0.1231], ["N", 1.0, 0.3333, 0.1231], ["Ga", 0.1667, 0.6667, 0.1644], ["Ga", 0.3333, 1.0, 0.1644], ["Ga", 0.1667, 0.1667, 0.1644], ["Ga", 0.3333, 0.5, 0.1644], ["Ga", 0.5, 0.8333, 0.1644], ["Ga", 0.5, 0.3333, 0.1644], ["Ga", 0.6667, 0.6667, 0.1644], ["Ga", 0.8333, 1.0, 0.1644], ["Ga", 0.6667, 0.1667, 0.1644], ["Ga", 0.8333, 0.5, 0.1644], ["Ga", 0.0, 0.8333, 0.1644], ["Ga", 1.0, 0.3333, 0.1644], ["N", 0.0, 0.5, 0.1779], ["N", 0.1667, 0.8333, 0.1779], ["N", 0.0, 0.0, 0.1779], ["N", 0.1667, 0.3333, 0.1779], ["N", 0.3333, 0.6667, 0.1779], ["N", 0.3333, 0.1667, 0.1779], ["N", 0.5, 0.5, 0.1779], ["N", 0.6667, 0.8333, 0.1779], ["N", 0.5, 0.0, 0.1779], ["N", 0.6667, 0.3333, 0.1779], ["N", 0.8333, 0.6667, 0.1779], ["N", 0.8333, 0.1667, 0.1779], ["Ga", 0.0, 0.5, 0.2192], ["Ga", 0.1667, 0.8333, 0.2192], ["Ga", 0.0, 0.0, 0.2192], ["Ga", 0.1667, 0.3333, 0.2192], ["Ga", 0.3333, 0.6667, 0.2192], ["Ga", 0.3333, 0.1667, 0.2192], ["Ga", 0.5, 0.5, 0.2192], ["Ga", 0.6667, 0.8333, 0.2192], ["Ga", 0.5, 0.0, 0.2192], ["Ga", 0.6667, 0.3333, 0.2192], ["Ga", 0.8333, 0.6667, 0.2192], ["Ga", 0.8333, 0.1667, 0.2192], ["N", 0.1667, 0.6667, 0.2327], ["N", 0.3333, 1.0, 0.2327], ["N", 0.1667, 0.1667, 0.2327], ["N", 0.3333, 0.5, 0.2327], ["N", 0.5, 0.8333, 0.2327], ["N", 0.5, 0.3333, 0.2327], ["N", 0.6667, 0.6667, 0.2327], ["N", 0.8333, 1.0, 0.2327], ["N", 0.6667, 0.1667, 0.2327], ["N", 0.8333, 0.5, 0.2327], ["N", 0.0, 0.8333, 0.2327], ["N", 1.0, 0.3333, 0.2327], ["H", 0.3333, 1.0, 0.2542], ["H", 0.1667, 0.1667, 0.2542], ["H", 0.3333, 0.5, 0.2542], ["H", 0.5, 0.8333, 0.2542], ["H", 0.6667, 0.6667, 0.2542], ["H", 0.6667, 0.1667, 0.2542], ["H", 0.8333, 0.5, 0.2542], ["H", 0.0, 0.8333, 0.2542], ["H", 1.0, 0.3333, 0.2542], ["O", 0.9349, 0.5561, 0.9092], ["Ga", 0.8397, 0.511, 0.7491], ["O", 0.647, 0.8458, 0.7884], ["Be", 0.5919, 0.1679, 0.8818], ["Ga", 0.1925, 0.6122, 0.8594], ["O", 0.8265, 0.7898, 0.8225], ["O", 0.1056, 0.7111, 0.679], ["Be", 0.3671, 0.504, 0.9506], ["Be", 0.3825, 0.9071, 0.7367], ["Ga", 0.2812, 0.9513, 0.8787], ["N", 0.6814, 0.5932, 0.8606], ["Be", 0.6385, 0.0694, 0.6991], ["Ga", 0.8575, 0.5146, 0.9449], ["O", 0.3359, 0.7264, 0.6792], ["Be", 0.317, 0.9865, 0.9466], ["Ga", 0.9436, 0.6557, 0.7002], ["O", 0.5411, 0.6584, 0.6726], ["O", 0.7508, 0.6009, 0.629], ["N", 0.2816, 0.3399, 0.6828], ["N", 0.9758, 0.0409, 0.7013], ["N", 0.9752, 0.2854, 0.6901], ["Ga", 0.2646, 0.2276, 0.8715], ["Be", 0.6528, 0.1762, 0.6463], ["Be", 0.5467, 0.4607, 0.7606], ["Be", 0.3359, 0.5976, 0.9027], ["N", 0.7043, 0.3453, 0.9573], ["O", 0.8502, 0.899, 0.8761], ["Be", 0.8179, 0.1749, 0.7578], ["Ga", 0.3563, 0.2933, 0.8106], ["Be", 0.9078, 0.3462, 0.7862], ["N", 0.1443, 0.8674, 0.7994], ["Ga", 0.1208, 0.2476, 0.7043], ["O", 0.662, 0.6539, 0.9185], ["N", 0.1327, 0.1673, 0.9], ["N", 0.9338, 0.7339, 0.7359], ["Be", 0.1922, 0.8696, 0.69], ["O", 0.1908, 0.9834, 0.672], ["N", 0.8666, 0.4662, 0.7095], ["O", 0.771, 0.0929, 0.7292], ["Ga", 0.7073, 0.6399, 0.6632], ["O", 0.6343, 0.62, 0.7704], ["O", 0.7454, 0.2471, 0.7724], ["O", 0.3405, 0.5904, 0.8689], ["O", 0.6646, 0.3129, 0.6304], ["O", 0.5229, 0.5319, 0.9625], ["Ga", 0.7963, 0.7163, 0.8909], ["Ga", 0.9795, 0.3138, 0.6503], ["N", 0.6176, 0.8219, 0.8538], ["Be", 0.011, 0.4649, 0.9005], ["O", 0.4849, 0.2261, 0.8037], ["Be", 0.5987, 0.6661, 0.7424], ["Ga", 0.21, 0.675, 0.6477], ["O", 0.7457, 0.0081, 0.9179], ["N", 0.6013, 0.4534, 0.6801], ["Be", 0.858, 0.1025, 0.6995], ["Ga", 0.9842, 0.2029, 0.8143], ["O", 0.3537, 0.6416, 0.963], ["Be", 0.8039, 0.9849, 0.9484], ["Ga", 0.0538, 0.6581, 0.8066], ["N", 0.9594, 0.2261, 0.7749], ["Ga", 0.5658, 0.2207, 0.7675], ["O", 0.1773, 0.5556, 0.9118], ["O", 0.3082, 0.7776, 0.7618], ["O", 0.4507, 0.949, 0.9614], ["Ga", 0.0448, 0.8473, 0.766], ["Be", 0.3021, 0.5878, 0.8024], ["N", 0.6712, 0.2903, 0.8567], ["O", 0.046, 0.5043, 0.6336], ["O", 0.3504, 0.6532, 0.6285], ["N", 0.4079, 0.3684, 0.8491], ["O", 0.2221, 0.8364, 0.6286], ["O", 0.4675, 0.7768, 0.9097], ["Ga", 0.1071, 0.4488, 0.9434], ["Ga", 0.8604, 0.4077, 0.8463], ["O", 0.8425, 0.6765, 0.9609], ["O", 0.1245, 0.3003, 0.6287], ["Ga", 0.5382, 0.1398, 0.8311], ["Be", 0.9935, 0.429, 0.7058], ["O", 0.1672, 0.7534, 0.8754], ["O", 0.4622, 0.4856, 0.6293], ["Be", 0.6591, 0.9344, 0.7317], ["N", 0.1537, 0.1629, 0.8075], ["Ga", 0.7711, 0.1933, 0.9321], ["Ga", 0.114, 0.1832, 0.9378], ["Ga", 0.5361, 0.2568, 0.9353], ["O", 0.6257, 0.1883, 0.6838], ["N", 0.9866, 0.8111, 0.9056], ["N", 0.9763, 0.0054, 0.9562], ["Be", 0.661, 0.6738, 0.9509], ["Be", 0.2207, 0.703, 0.7024], ["Ga", 0.2777, 0.3109, 0.6456], ["Ga", 0.5821, 0.3981, 0.8667], ["O", 0.8973, 0.585, 0.8308], ["N", 0.6322, 0.389, 0.7448], ["N", 0.187, 0.031, 0.8565], ["Be", 0.1491, 0.0153, 0.8225], ["N", 0.8064, 0.1711, 0.6326], ["O", 0.4052, 0.3843, 0.7765], ["O", 0.527, 0.3703, 0.9065], ["Ga", 0.4497, 0.4747, 0.6956], ["Ga", 0.8866, 0.8848, 0.7276], ["Be", 0.5778, 0.6842, 0.7911], ["Ga", 0.337, 0.9192, 0.7875], ["Ga", 0.5596, 0.8706, 0.8212], ["Ga", 0.0887, 0.1664, 0.7682], ["O", 0.3855, 0.505, 0.918], ["Be", 0.7922, 0.8877, 0.8457], ["O", 0.946, 0.3279, 0.9209], ["O", 0.4609, 0.5366, 0.7318], ["N", 0.6987, 0.9807, 0.6802], ["Ga", 0.1633, 0.5896, 0.7563], ["O", 0.9192, 0.3293, 0.8195], ["O", 0.5211, 0.9211, 0.7196], ["Ga", 0.6345, 0.8846, 0.8908], ["N", 0.1944, 0.3537, 0.9593], ["N", 0.9839, 0.5288, 0.7747], ["Ga", 0.6695, 0.3565, 0.7039], ["N", 0.3581, 0.202, 0.6318], ["O", 0.0137, 0.523, 0.964], ["O", 0.8036, 0.1165, 0.9639], ["O", 0.6373, 0.8082, 0.6286], ["N", 0.4876, 0.9775, 0.8113], ["Ga", 0.0406, 0.9834, 0.8854], ["Ga", 0.0069, 0.9561, 0.6699], ["O", 0.6885, 0.8112, 0.7292], ["O", 0.1661, 0.8733, 0.9618], ["O", 0.3817, 0.1532, 0.9597], ["N", 0.9643, 0.9647, 0.7643], ["O", 0.2034, 0.6303, 0.8197], ["Ga", 0.4829, 0.8131, 0.947], ["Ga", 0.5439, 0.365, 0.6443], ["Ga", 0.8366, 0.9135, 0.7945], ["O", 0.0173, 0.4611, 0.8678], ["Ga", 0.5028, 0.6073, 0.8518], ["Be", 0.802, 0.6521, 0.8352], ["O", 0.4649, 0.0519, 0.8667], ["Be", 0.4878, 0.6533, 0.6396], ["O", 0.4549, 0.6328, 0.8131], ["O", 0.2601, 0.8559, 0.7154], ["O", 0.8763, 0.762, 0.6796], ["O", 0.9425, 0.9804, 0.6348], ["Ga", 0.7671, 0.988, 0.6445], ["Be", 0.043, 0.7051, 0.8974], ["Be", 0.5223, 0.5048, 0.9166], ["O", 0.4215, 0.046, 0.7561], ["O", 0.8502, 0.0271, 0.8257], ["O", 0.2015, 0.2851, 0.7401], ["O", 0.5021, 0.0378, 0.6337], ["Be", 0.3181, 0.4271, 0.7561], ["O", 0.2594, 0.5126, 0.7737], ["O", 0.6676, 0.8242, 0.9611], ["Ga", 0.5257, 0.816, 0.6862], ["Ga", 0.0043, 0.8532, 0.9443], ["Ga", 0.3282, 0.023, 0.6437], ["O", 0.1394, 0.5553, 0.718], ["O", 0.3047, 0.9997, 0.9151], ["O", 0.6169, 0.1714, 0.913]]}, "definitions": "The barrier for holes is the channel's valence edge less the insulator's, and that for electrons is the insulator's conduction edge less the channel's. By our own rule, the glass's valence edge passes over one filled level for every 20 anions, which in oxides usually puts it 0.2 to 0.7 eV under the highest, and with nitrogen can put it further. Its conduction edge passes over up to as many empty levels that are spread over fewer than ten atoms.", "run_times": ["r²SCAN and HSE06 on the channel's crystal (4 atoms): 11 s on 16 vCPUs (Intel Xeon).", "melt, quench and vibrations of the glass with PET-MAD, 6 runs (139 atoms): 2,991 to 3,067 s each on 4 vCPUs (AMD EPYC).", "r²SCAN relaxation of the glass in the DFT code, 6 runs (139 atoms): 211 to 377 s each on 16 vCPUs (AMD EPYC, Intel Xeon).", "levels of the glass in the DFT code, once with HSE06 and twice with dielectric-dependent PBE0, 6 runs (139 atoms): 405 to 695 s each on 16 vCPUs (AMD EPYC, Intel Xeon).", "melt and quench of the insulator on the channel with PET-MAD, 10 runs (325 atoms): 793 to 2,318 s each on 16 vCPUs (AMD EPYC, Intel Xeon).", "r²SCAN relaxation of the stack in the DFT code, 10 runs (415 atoms): 409 to 897 s each on 16 vCPUs (AMD EPYC, Intel Xeon)."]}